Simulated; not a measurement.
{"step": "cyclo[C(CHCH)CH(O)CHCHCHCH]* + O* → cyclo[C(CHC)CH(O)CHCHCHCH]* + OH*", "face": "Ru(10-15)", "about": "Part of a network of reactions for the thermal atomic layer deposition of Ru on itself. The slab was cut from the crystal at rev-vdW-DF2's lattice (a = 2.711, c = 4.276 Å), and is 7.2 Å thick, with its lowest 50% of atoms held. It has narrow (0001) terraces, between steps of both close-packed sorts. In rev-vdW-DF2's tests of this slab with Cl, CO and an adatom, a finer k-mesh than the energies' moved an energy of adsorption by up to 0.01 eV (0.6%), a wider cell (where the site was the same) by 0.01 eV (0.6%), and more held layers by 0.13 eV (7.0%), where the percentages are of those energies' mean size.", "method": "Plane-wave PAW DFT in our DFT code. rev-vdW-DF2 made the structures and vibrations, from starts that learned potentials proposed, and r²SCAN+rVV10, optB88-vdW and RPBE are single points on those structures. optB88-vdW is close kin to rev-vdW-DF2, so their agreement shows little, and RPBE has no dispersion, so it binds large fragments too weakly. A star marks what is adsorbed. Each fragment is alone in its cell on a clean face, where a film that grows is crowded and rough. Energies are electronic, with no zero-point energy unless they say so. The slab is Ru100, with its lowest 50 atoms held, in a cell of 1.69 nm² by 25 Å, with a dipole correction. Its k-mesh is 2×2 shifted for structures and 2×2 shifted for energies, which are extrapolated from a Gaussian smearing of 0.2 eV. Each energy had a search for lower electronic states. rev-vdW-DF2's also tested for a magnet, and the other methods have spin only where it found one. Wavenumbers are with the slab held still, so by the reduced mass the stretch of a bond to one of its atoms is too low, by up to about half where that atom is much the lighter. Reactants and products are each at their lowest found, and apart, from runs that aren't among those timed here. Atoms count as bonded within 1.22 times the sum of their covalent radii plus 0.1 Å, and hollows of different stacking aren't told apart.", "search": "The learned potential PET-MAD began 18 scans and 40 guesses with the bonds half made, and refined the lowest, which it also tried at 24 other places. Another learned potential climbed from 32 copies of the lowest tops. DFT tried 2 of the lowest paths, and a lower one may exist. Moves between sites and conformers are taken to be faster than the step. One calculator jumped between all these structures, which is the likely cause of any warning on its trajectory's energy.", "known_errors": ["Against 15 barriers of small molecules on Ru, Rh, Ir and NiAl, derived from measurements (three are those of functionals that match molecular beams, one of them RPBE), the mean absolute error was 0.41 eV (46% of the mean size) in rev-vdW-DF2, 0.50 (55%) in r²SCAN+rVV10, 0.35 (39%) in optB88-vdW and 0.16 (18%) in RPBE. On average rev-vdW-DF2 put the 7 from the gas 0.56 eV (77%) too low, the 5 splittings on the surface 0.29 eV (31%) too low and the 3 recombinations 0.28 eV (22%) too high. In rev-vdW-DF2, 29 differences between them of over 0.2 eV (0.87 on average) were 58% off, and 86% had the right sign. So rev-vdW-DF2 missed our pass mark (0.2 eV and 25%, with differences under 50% off and 85% right in sign). RPBE met it. Trends between faces are barely tested. No measured case had a halogen, a precursor or a large ligand, or was on Mo or a silicide.", "A random 162 steps were searched again on PET-MAD alone, about three times as hard and from another seed. In rev-vdW-DF2 its top was over 0.1 eV lower (about 14% of a typical barrier) in 24, and that much higher in 11. Only 10 of the lower ones were converged saddles that lead to the products, and those were at most 0.5 eV lower.", "As a test of the program alone, VASP made r²SCAN+rVV10 single points on the same structures for 1099 steps of smaller fragments without spin. Its barriers differed from our DFT code's by a mean 0.004 eV (0.6% of their mean size), and by at most 0.03."], "outcome": "The top is a saddle that was converged on DFT's forces, with a negative curvature along its mode. DFT relaxations from its two sides gave the structures before and after it. Those could stop at 0.05 eV/Å, so either may be a shelf and no true minimum.", "top_above_the_reactants_eV": {"rev-vdW-DF2": 1.36, "r²SCAN+rVV10": 1.43, "optB88-vdW": 1.31, "RPBE": 1.34, "range": "0.12 eV, 9% of their mean size (0.12 eV without RPBE)"}, "reaction_energy_eV": {"rev-vdW-DF2": -0.41, "r²SCAN+rVV10": -0.42, "optB88-vdW": -0.44, "RPBE": -0.49, "range": "0.08 eV, 18% of their mean size (0.03 eV without RPBE)", "signs": "agree"}, "rates": {"about": "By transition-state theory, at kT/h over the highest in free energy of the top and the two sides, with no tunnelling, diffusion or count of equivalent paths. Where two fragments meet, a constant is per site, and is to be multiplied by both coverages. The adsorbate's atoms vibrate harmonically on a rigid slab, with imaginary modes and those under 50 cm⁻¹ raised to that, which understates the entropy of what is loosely bound.", "°C": [200, 300, 400], "forward": {"rev-vdW-DF2_zero_point_change_to_the_top_eV": -0.05, "rev-vdW-DF2_prefactor_over_the_top_at_300_°C_per_s": "6.4e+12", "log10_rate_constant_per_s": {"rev-vdW-DF2": [-1.2, 1.3, 3.0], "r²SCAN+rVV10": [-2.0, 0.6, 2.5], "optB88-vdW": [-0.7, 1.7, 3.4], "RPBE": [-1.0, 1.5, 3.2], "range": [1.3, 1.1, 0.9], "range_without_RPBE": [1.3, 1.1, 0.9]}}, "backward": {"rev-vdW-DF2_zero_point_change_to_the_top_eV": -0.12, "rev-vdW-DF2_prefactor_over_the_top_at_300_°C_per_s": "2.3e+12", "log10_rate_constant_per_s": {"rev-vdW-DF2": [-5.1, -2.1, 0.1], "r²SCAN+rVV10": [-6.1, -2.9, -0.6], "optB88-vdW": [-5.0, -1.9, 0.2], "RPBE": [-5.8, -2.6, -0.4], "range": [1.1, 1.0, 0.8], "range_without_RPBE": [1.1, 1.0, 0.8]}}}, "in_rev-vdW-DF2": {"apart": {"cyclo[C(CHCH)CH(O)CHCHCHCH]*": "C to 4 Ru; H to 2 Ru; C to 1 Ru (×5); C to 2 Ru; O to 1 Ru", "O*": "O to 2 Ru", "cyclo[C(CHC)CH(O)CHCHCHCH]*": "C to 4 Ru; C to 1 Ru (×5); C to 2 Ru; O to 1 Ru", "OH*": "O to 2 Ru"}, "along_the_path": {"before": {"eV_against_the_top_on_the_structures_mesh": -0.49, "parting_C1–H2_Å": 1.23, "forming_H2–O17_Å": 2.37, "bonded": "C to 3 Ru; H to 1 Ru; C to 1 Ru (×5); C to 2 Ru; O to 1 Ru; O to 2 Ru"}, "top": {"eV_against_the_top_on_the_structures_mesh": 0.0, "parting_C1–H2_Å": 1.25, "forming_H2–O17_Å": 1.4, "bonded": "C to 3 Ru; C to 1 Ru (×5); C to 2 Ru; O to 1 Ru; O to 2 Ru"}, "after": {"eV_against_the_top_on_the_structures_mesh": -1.2, "parting_C1–H2_Å": 2.63, "forming_H2–O17_Å": 0.98, "bonded": "C to 3 Ru; C to 1 Ru (×4); C to 2 Ru (×2); O to 1 Ru; O to 2 Ru"}}, "at_the_top": {"bonds_to_the_slab_Å": {"C1–Ru(s)": [2.03, 2.07, 2.15], "C3–Ru(s)": [2.13], "C5–Ru(s)": [2.31], "C6–Ru(s)": [2.23], "C8–Ru(s)": [2.51], "C10–Ru(s)": [2.37, 2.45], "C12–Ru(s)": [2.08], "O16–Ru(s)": [1.96], "O17–Ru(s)": [1.95, 1.98]}, "own_bonds_Å": {"C1–H2": 1.25, "C1–C3": 1.45, "C3–C5": 1.42, "C5–C6": 1.47, "C6–C8": 1.44, "C8–C10": 1.44, "C10–C12": 1.46, "C5–C14": 1.53, "C12–C14": 1.52, "C14–O16": 1.42}, "bader_charge_e": -1.93, "bader_charges_e": {"C1": -0.58, "C3": -0.08, "C5": -0.09, "C6": -0.11, "C8": -0.11, "C10": -0.16, "C12": -0.15, "C14": 0.54, "O16": -0.96, "O17": -0.9}, "work_function_eV": {"clean": 4.87, "with_it": 4.63}, "d_band_centre_of_the_bonded_atoms_when_clean_eV": -1.43, "largest_move_of_a_slab_atom_Å": 0.26, "wavenumbers_cm-1": "1060i 101 121 166 242 244 315 334 356 360 404 446 452 468 482 494 509 540 593 597 667 737 742 768 788 824 837 910 926 960 974 978 1063 1085 1115 1142 1204 1230 1231 1244 1294 1313 1347 1379 1399 2813 2970 3020 3031 3040 3087", "structure_Å": "C1 0.00 0.00 0.07; H2 1.13 0.11 0.59; C3 -0.92 -0.23 1.18; H4 -1.45 0.60 1.66; C5 -1.19 -1.57 1.54; C6 -0.17 -2.63 1.43; H7 0.87 -2.33 1.55; C8 -0.52 -3.98 1.76; H9 0.26 -4.67 2.08; C10 -1.91 -4.32 1.98; H11 -2.15 -5.30 2.41; C12 -2.91 -3.26 2.06; H13 -3.88 -3.54 2.48; C14 -2.48 -1.83 2.33; H15 -2.28 -1.66 3.41; O16 -3.52 -0.94 1.96; O17 2.12 0.93 1.15; Ru(s) -0.25 1.33 -1.44; Ru(s) 1.08 -1.12 -1.41; Ru(s) -1.64 -1.03 -0.67; Ru(s) -0.28 -3.39 -0.67; Ru(s) -1.48 -5.61 0.03; Ru(s) -2.94 -3.36 -0.03; Ru(s) -4.10 -0.82 0.09; Ru(s) 1.80 2.48 -0.04; Ru(s) 3.25 -0.09 -0.06"}}, "notes": ["Whatever has over nine atoms other than H is in a wider cell than the rest. Each energy is taken against its own cell's clean slab."], "run_times": ["a search for a fragment's poses with the learned potential PET-MAD (116 atoms): 1,043 s on 16 vCPUs (AMD EPYC).", "a search for a step's saddles with the learned potential PET-MAD (117 atoms): 2,042 s on 16 vCPUs (AMD EPYC).", "rev-vdW-DF2 search for a saddle and its ends in our DFT code, with the learned potential PET-MAD choosing the steps (117 atoms): 1,155 s on 16 vCPUs (Intel Xeon).", "rev-vdW-DF2 relaxation of a slab in our DFT code (100 atoms): 60 s on 16 vCPUs (AMD EPYC).", "rev-vdW-DF2 single point on a slab in our DFT code, with a search for lower electronic states, 3 runs (100 to 117 atoms): 44 to 2,156 s each on 16 vCPUs (AMD EPYC, Intel Xeon).", "r²SCAN+rVV10 single point on a slab in our DFT code, with a search for lower electronic states, 2 runs (100 to 117 atoms): 226 to 424 s each on 16 vCPUs (AMD EPYC).", "optB88-vdW single point on a slab in our DFT code, with a search for lower electronic states, 2 runs (100 to 117 atoms): 54 to 125 s each on 16 vCPUs (AMD EPYC, Intel Xeon).", "RPBE single point on a slab in our DFT code, with a search for lower electronic states, 2 runs (100 to 117 atoms): 59 to 113 s each on 16 vCPUs (Intel Xeon).", "searches for saddles and their ends with a learned potential, and not DFT (117 atoms): 20 s on one shared H100.", "rev-vdW-DF2 force constants of an adsorbate by finite differences in our DFT code, 3 runs (117 atoms): 1,509 to 1,907 s each on 16 vCPUs (AMD EPYC)."]}